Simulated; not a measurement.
{"formula": "MgAg2Au6", "space_group": "C2/m", "property": "optical response and colour of a metal", "method": {"name": "r²SCAN", "program": "dft", "known_error": "In our tests on 21 metals, its reflectance near 633 nm missed the measured one by 4 percentage points in the median, but by 19 to 28 in copper, TiN and AuAl₂, and in an earlier test by 38 in VN."}, "notes": ["The spectrum is that of independent particles, without local fields or spin–orbit coupling. The free electrons' damping isn't calculated, but taken as 0.1 eV. The transitions between bands are smeared by 0.1 eV, and their lifetimes, which would smooth peaks and dips, are left out.", "A reflectance is a flat surface's at normal incidence, and the colour is that of its mirror reflection in daylight. They and ε are means over polarisations. The film is free-standing and has that mean ε, and the sunlight is AM1.5G. The sphere is far smaller than the wavelength, and a value for a range is a mean over photon energy.", "r²SCAN puts the filled d bands of Ag and Au too high, so any transitions from them begin too low, in a true metal by some tenths of an eV.", "The lowest plasmon is taken as the first energy at which ε₁ rises through zero with an ε₂ under 2, or under 5 if that zero is sharp."], "caution": "The crystal's structure or ground state is in some doubt; see the notes after the results.", "values": {"unscreened_plasma_energy_of_free_electrons_eV": 7.91, "least_unscreened_plasma_energy_over_polarisations_eV": 7.84, "polarisation_of_plasmon_and_onset": "none, as they are those of the mean ε", "lowest_plasmon_eV": null, "interband_onset_eV": null, "reflectance_percent": {"450 nm": 57, "550 nm": 76, "633 nm": 87, "650 nm": 88}, "permittivity_at_633_nm": {"ε1": -16, "ε2": 5.4}, "interband_ε2": {"0.5 eV": 47, "0.75 eV": 37, "1 eV": 20, "1.25 eV": 12, "1.5 eV": 9.4, "2 eV": 4.3, "3 eV": 5.4, "5 eV": 4.2}, "plasmonic_quality_−ε1/ε2_at_633_nm": 3.0, "colour_CIELAB": {"L*": 90, "a*": 4, "b*": 16, "C*": 16}, "sunlight_absorbed_by_an_opaque_piece_percent": 19, "daylight_through_a_10_nm_film_percent": 47, "width_of_hyperbolic_range_eV": 0.0, "absorption_of_a_small_sphere_in_water_um2_per_um3": {"400 to 700 nm": 31, "700 to 1350 nm": 1.5}, "mean_interband_ε2_from_800_to_2500_nm": 23}, "structure": {"cell": {"a": 7.294, "b": 8.207, "c": 5.45, "beta": 99.44}, "sites": [["Mg", "2a", 0, 0, 0], ["Ag", "4i", 0.3327, 0, 0.3329], ["Au", "4h", 0, 0.165, 0.5], ["Au", "8j", 0.1672, 0.3336, 0.1656]], "relaxed_in": "r²SCAN", "starting_structure": "a calculated one from the Alexandria database"}, "ground_state": {"method": "r²SCAN", "program": "dft", "energy_above_hull_meV_per_atom": 67, "magnetic_order": "none"}, "notes_on_the_results": {"notes": ["The free electrons' plasma energy is 7.91 eV (8.0 at 27° from c, 7.9 along b and 7.8 at 37° from a). The mean ε₁ first rises through zero at 5.81 eV, but with an ε₂ of 3.5 that is too damped to count as a plasmon. With such a loss a zero counts only if its width is under a fifth of its energy, and this one's width is 5.80 eV. The mean ε has no plasmon up to 23 eV.", "Up to 8 eV, the mean ε₂ of the transitions between bands has a local peak of 6.3 at 3.6 eV. It is already over 1 at 0.3 eV, the lowest energy that is looked at, so no onset is given.", "At 633 nm, depending on the polarisation, the reflectance runs from 84 to 89%, a contrast of 5 points.", "The absorption of a small sphere of it in water has no strong, clear peak between 0.5 and 5 eV, but rises to 90 μm² per μm³ by 5 eV. The sphere's plasmon needs ε₁ near −3.5 and a small ε₂.", "From 5.68 eV to 6.28 eV, ε₁ is negative for one polarisation and positive for another. But to count as hyperbolic it has to be larger in size than ε₂ in both, and no such range is 0.05 eV wide. Within that stretch it comes nearest at 5.89 eV, where ε is −0.28 + 3.3i at 39° from a and 0.28 + 3.5i at 30° from c.", "The remaining notes are on the crystal's structure and ground state.", "The crystal's relaxation moved far from the starting structure.", "The crystal's structure is within 0.1 Å of space group R-3m."]}, "run_times": {"this_property": ["r²SCAN single point with independent-particle optics (9 atoms, 392 k-points, 196-point k-mesh for the optics, 131 bands, k·p interpolation between the k-points): 5.4 min on 4 vCPUs (Intel Xeon)."]}}